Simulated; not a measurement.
{"formula": "NpMoO4", "space_group": "Cmmm", "property": "electric field gradients and quadrupole couplings", "method": {"name": "r²SCAN+U (U = 1 eV on Np and 2.7 eV on Mo)", "program": "dft", "known_error": "In our tests on 74 crystals, none a known magnet or with a U, 83 quadrupole couplings lay typically 10% from the measured ones, but small ones can be far off, and in four salts with nearly degenerate d orbitals Fe's Mössbauer splittings were mostly 1.6 to 3 times too large."}, "notes": ["The gradients are for atoms at rest. Vzz is the tensor's principal value of largest size. A coupling is the size of eQVzz/h, for the isotope's tabulated quadrupole moment Q (Stone, IAEA, INDC(NDS)-0833, 2021). A site's number counts its element's sites in the structure's order.", "Spin–orbit coupling is left out, which can move the gradients at and beside Np. In our tests it moved some heavy elements' by next to nothing, and Bi's in Bi₂Se₃ by over half.", "The gradients are those of the magnetic state, whose order, uneven filling of the orbitals or slight distortion can give a site a gradient or an asymmetry that the structure's symmetry forbids. Where it makes a site's atoms differ, the largest is given. An NQR line leaves out the hyperfine field of that order, which would split it.", "The remaining notes are on the crystal's structure and ground state.", "The ground state's moments on neptunium are the spins alone, without the orbital moments that spin–orbit coupling brings. The real moments on neptunium, and their order, may be quite different, or they may vanish.", "The gap in r²SCAN+U may be too narrow, but a U on Mo or W can also open a gap in a crystal that is really a metal.", "r²SCAN+U can choose the wrong magnetic order, or give one to a crystal that really has none."], "caution": "Some of these results are doubtful; see the notes after them.", "structure": {"cell": {"a": 6.765, "b": 6.865, "c": 3.446}, "sites": [["Np", "2a", 0, 0, 0], ["Mo", "2c", 0.5, 0, 0.5], ["O", "4g", 0.3097, 0, 0], ["O", "4j", 0, 0.1959, 0.5]], "relaxed_in": "r²SCAN+U (U = 1 eV on Np and 2.7 eV on Mo)", "starting_structure": "a calculated one from the Alexandria database"}, "values": {"sites": {"Np": {"Vzz_1e21_V_per_m2": null}, "Mo": {"Vzz_1e21_V_per_m2": 7.42, "asymmetry": 0.93, "isotope": "95Mo", "quadrupole_coupling_size_MHz": 3.95, "highest_NQR_line_MHz": 1.06}, "O1": {"Vzz_1e21_V_per_m2": -3.93, "asymmetry": 0.14, "Vzz_axis": "at 87° to its shortest bond (to Np)", "isotope": "17O", "quadrupole_coupling_size_MHz": 2.44, "highest_NQR_line_MHz": 0.728}, "O2": {"Vzz_1e21_V_per_m2": -3.0, "asymmetry": 0.91, "Vzz_axis": "at 83° to its shortest bond (to Mo)", "isotope": "17O", "quadrupole_coupling_size_MHz": 1.86, "highest_NQR_line_MHz": 0.499}}}, "ground_state": {"method": "r²SCAN+U", "program": "dft", "energy_above_hull_meV_per_atom": 171, "magnetic_order": "ferromagnetic"}, "notes_on_the_results": {"notes": ["In 10²¹ V/m², Vzz comes out as −41.8 (asymmetry 0.88) at Np. That isn't given as a value, since the f shell may be partly filled, and this calculation can't be relied on for which of its orbitals are filled.", "By Löwdin's projections, O1's p orbital along the axis of Vzz holds 1.70 electrons, and the two across it 1.59 each on average; O2's p orbital along the axis of Vzz holds 1.68 electrons, and the two across it 1.58 each on average. These counts move charge from anions to cations, so they compare only between sites with like neighbours, and to about 0.03 electron. In our tests an imbalance of under 0.2 electron followed the gradient poorly.", "Where the asymmetry is near 1, Vzz's sign and axis say little.", "The remaining notes are on the crystal's structure and ground state.", "An order of the f orbitals shifts atoms by up to 0.09 Å, which is averaged out in the structure that is given.", "The electrons with a U may settle in several states, and this is the lowest that a search found in this cell.", "A U works against bonds between atoms of Mo or W, and favours moments in their place. In this crystal, atoms of Mo or W have moments, and their polyhedra share edges or faces. Not all such neighbours really bond. But if these do, their moments, their couplings and the gap may be false, and a form with shorter bonds may be more stable. An oxide may also seem much more stable than it is: of 36 with such moments, the U lowered the energy above the hull in 28, and by over 100 meV per atom in 11."]}, "run_times": {"this_property": ["r²SCAN+U single point with electric field gradients (6 atoms, 448 k-points, spin-polarised): 70 s on 4 vCPUs (Intel Xeon).", "r²SCAN+U single point (6 atoms, 448 k-points, spin-polarised): 70 s on 4 vCPUs (Intel Xeon).", "Together these used 9.3 vCPU-minutes."]}}